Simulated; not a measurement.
{"formula": "NiPt8Ga2", "space_group": "C2/m", "property": "plasma frequency and Fermi velocity", "method": {"name": "r²SCAN", "program": "The DFT code and BoltzTraP2 26.3.1", "known_error": "In our tests on 28 metals, its plasma frequencies missed the measured ones by 13% in the median and were mostly too high, most of all in the magnets Fe and FeSn, at 1.7 and 2.6 times the measured."}, "notes": ["BoltzTraP2 interpolated the bands from 7352 irreducible k-points. The sums over the Fermi surface are at 300 K, without spin–orbit coupling. The plasma frequency is Drude's, unscreened. All electrons are taken to have one mean free path λ, which isn't calculated. Correlations that make electrons heavier are left out.", "These are the figures of the magnetic order that is given, and can change much with that order.", "The remaining notes are on the crystal's structure and ground state.", "r²SCAN can give a metal moments that are too large, or that the real one lacks, and can choose the wrong order."], "values": {"plasma_frequency_eV": 3.62, "rms_fermi_velocity_1e5_m_per_s": 3.17, "resistivity_times_mean_free_path_1e-16_ohm_m2": 14.1, "lowest_plasma_frequency_eV": 3.19, "highest_plasma_frequency_eV": 3.95, "resistivity_times_mean_free_path_along_best_axis_1e-16_ohm_m2": 12.3, "resistivity_times_mean_free_path_along_worst_axis_1e-16_ohm_m2": 18.6, "spin_polarisation_of_current_percent": 13}, "structure": {"cell": {"a": 14.005, "b": 3.959, "c": 6.153, "beta": 107.53}, "sites": [["Ni", "2a", 0, 0, 0], ["Pt", "4i", 0.095, 0, 0.4588], ["Pt", "4i", 0.1742, 0, 0.93], ["Pt", "4i", 0.3497, 0, 0.7805], ["Pt", "4i", 0.4573, 0, 0.2634], ["Ga", "4i", 0.2822, 0, 0.342]], "relaxed_in": "r²SCAN", "starting_structure": "a calculated one from the Alexandria database"}, "ground_state": {"method": "r²SCAN", "program": "dft", "energy_above_hull_meV_per_atom": 87, "magnetic_order": "ferromagnetic"}, "notes_on_the_results": {"notes": ["The plasma frequency is 3.95 eV at 4° from c, 3.67 along b and 3.19 at 4° from the normal to the bc plane, with a root mean square of 3.62.", "The resistivity times λ is 12.3 × 10⁻¹⁶ Ω m² along b, 12.8 at 4° from c and 18.6 at 4° from the normal to the bc plane, with a harmonic mean of 14.1.", "The mean plasma frequency is 2.72 eV for the majority spin and 2.38 eV for the minority spin, which add in squares. In these sums the two spins have 0.37 and 0.37 states per eV and atom, with root-mean-square velocities of 3.37 and 2.96 × 10⁵ m/s. With one relaxation time, the current's spin polarisation is 13%, in favour of the majority spin."]}, "run_times": {"this_property": ["r²SCAN single point with band energies, 29 runs (11 atoms, 640 k-points, spin-polarised): from 31 s (bands at 490 k-points) to 2.3 min (bands at 320 k-points) on 16 vCPUs, summing to 36 min.", "BoltzTraP2, band interpolation and Boltzmann transport, 4 runs (11 atoms, 15 bands): from 6 s (128 irreducible k-points) to 43 s (2,799 irreducible k-points) on 4 vCPUs (AMD EPYC), summing to 67 s.", "BoltzTraP2, band interpolation and Boltzmann transport (11 atoms, 15 bands, 7,352 irreducible k-points): 2.3 min on 32 vCPUs (AMD EPYC).", "Together these used 11 vCPU-hours."]}}